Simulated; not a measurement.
{"formula": "Li2CdI4", "space_group": "I-4", "property": "electric field gradients and quadrupole couplings", "method": {"name": "r²SCAN+rVV10", "program": "dft", "known_error": "In our tests on 74 crystals, 83 quadrupole couplings of various elements lay typically 10% from the measured ones, and within 25% four times in five, though small ones can be far off."}, "notes": ["The gradients are for atoms at rest. Vzz is the tensor's principal value of largest size. A coupling is the size of eQVzz/h, for the isotope's tabulated quadrupole moment Q (Stone, IAEA, INDC(NDS)-0833, 2021). A site's number counts its element's sites in the structure's order.", "Spin–orbit coupling is left out, which can move the gradients at and beside I. In our tests it moved some heavy elements' by next to nothing, and Bi's in Bi₂Se₃ by over half.", "The remaining notes are on the crystal's structure and ground state.", "The gap of a halide in r²SCAN+rVV10 is typically 25 to 35% too narrow, by our tests.", "With spin–orbit coupling a gap in r²SCAN+rVV10 is usually too narrow, so it needn't be nearer the real one than the gap without."], "structure": {"cell": {"a": 6.277, "c": 12.663}, "sites": [["Li", "2a", 0, 0, 0], ["Li", "2c", 0, 0.5, 0.25], ["Cd", "2b", 0, 0, 0.5], ["I", "8g", 0.2365, 0.2555, 0.8683]], "relaxed_in": "r²SCAN+rVV10", "starting_structure": "a calculated one from the Open Quantum Materials Database"}, "values": {"sites": {"Li1": {"Vzz_1e21_V_per_m2": 0.006, "asymmetry": 0.0, "isotope": "7Li", "quadrupole_coupling_size_MHz": 0.0055, "highest_NQR_line_MHz": 0.0028}, "Li2": {"Vzz_1e21_V_per_m2": -0.008, "asymmetry": 0.0, "isotope": "7Li", "quadrupole_coupling_size_MHz": 0.008, "highest_NQR_line_MHz": 0.004}, "Cd": {"Vzz_1e21_V_per_m2": -0.49, "asymmetry": 0.0}, "I": {"Vzz_1e21_V_per_m2": 29.8, "asymmetry": 0.46, "Vzz_axis": "towards a neighbouring Cd", "isotope": "127I", "quadrupole_coupling_size_MHz": 496, "highest_NQR_line_MHz": 143}}}, "ground_state": {"method": "r²SCAN+rVV10", "program": "dft", "energy_above_hull_meV_per_atom": 18, "magnetic_order": "none"}, "notes_on_the_results": {"notes": ["By Löwdin's projections, I's p orbital along the axis of Vzz holds 1.78 electrons, and the two across it 1.92 each on average. These counts move charge from anions to cations, so they compare only between sites with like neighbours, and to about 0.03 electron. In our tests an imbalance of under 0.2 electron followed the gradient poorly."]}, "run_times": {"this_property": ["r²SCAN+rVV10 single point with electric field gradients (7 atoms, 144 k-points): 25 s on 4 vCPUs (Intel Xeon).", "r²SCAN+rVV10 single point (7 atoms, 144 k-points): 59 s on 4 vCPUs (Intel Xeon).", "Together these used 5.6 vCPU-minutes."]}}